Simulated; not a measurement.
{"formula": "KNaSiF6", "space_group": "Pnma", "property": "lattice thermal conductivity", "of": {"temperature_K": 300}, "method": {"name": "harmonic phonons by finite displacements in r²SCAN", "program": "Our DFT code for the forces and phonopy 4.13 for the interpolation, with our own scripts for the force constants and sums", "known_error": "In our tests of r²SCAN, 11 of 136 crystals with a measured structure had an imaginary mode, and in 7 crystals whose lowest mode was at 20i to 73i cm⁻¹, VASP's lay within 9 cm⁻¹ of it."}, "notes": ["Wavevectors q are in the reciprocal axes of the conventional cell.", "The remaining notes are on the crystal's structure and ground state.", "The gap of a halide in r²SCAN is typically 25 to 35% too narrow, by our tests."], "caution": "Some of these results are doubtful; see the notes after them.", "values": {"conductivity_W_per_m_K": null}, "structure": {"cell": {"a": 9.34, "b": 5.397, "c": 9.606}, "sites": [["K", "4c", 0.0216, 0.25, 0.1744], ["Na", "4c", 0.3754, 0.25, 0.9486], ["Si", "4c", 0.2298, 0.25, 0.5781], ["F", "4c", 0.1096, 0.25, 0.4424], ["F", "4c", 0.3479, 0.25, 0.7112], ["F", "8d", 0.1307, 0.0269, 0.654], ["F", "8d", 0.1754, 0.5273, -0.0056]], "relaxed_in": "r²SCAN", "starting_structure": "a measured one from the Crystallography Open Database"}, "ground_state": {"method": "r²SCAN", "program": "our DFT code", "energy_above_hull_meV_per_atom": 6, "magnetic_order": "none"}, "notes_on_the_results": {"notes": ["No conductivity was calculated, since the Boltzmann equation needs every phonon to be real.", "There are imaginary modes at 8 of the 8 wavevectors that were calculated. The lowest calculated mode is 53i cm⁻¹ at q = (1/2, 0, 0). It has 97% of its kinetic energy on F. F moves furthest. So the crystal would distort at 0 K, unless zero-point motion prevents it. Heat can make such a structure stable, which harmonic phonons can't show."]}, "run_times": {"this_property": ["Our DFT code, r²SCAN single point (36 atoms, 32 k-points): 36 s on 4 vCPUs (AMD EPYC).", "Our DFT code, r²SCAN single point, 138 runs: from 11 s (36 atoms, 32 k-points) to 38 s (72 atoms, 16 k-points) on 16 vCPUs, summing to 53 min.", "Our DFT code, r²SCAN DFPT permittivity and Born charges with their ground state (36 atoms, 24 k-points, further k-points of its own for the field's response): 25 s on 16 vCPUs (AMD EPYC).", "phonopy, phonon spectrum and thermal properties from given force constants (36 atoms): 20 s on 4 vCPUs (Intel Xeon).", "phonopy, phonon density of states from given force constants (36 atoms): 2 s on 4 vCPUs (Intel Xeon).", "Together these used 14 vCPU-hours."]}}